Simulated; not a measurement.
{"material": "amorphous SiO₂/largely crystalline HfO₂ with an oxide layer of 75% Th and 25% Mo", "family": "dipole layers between amorphous silica and largely crystalline hafnia", "design": {"dopant": "Mo", "codopant": "Th", "share": 75}, "added_cations_1e14_per_cm2": {"Mo": 1.81, "Th": 5.44}, "method": "Learned potentials made this structure. NEP89 quenched the two films, and PET-MAD relaxed them, and then, with every mass set to 25 u, melted the middle of the stack at 5000 K, held it at 3200 K for 4.5 ps, cooled it to 1400 K in 9 ps and then to 100 K, and relaxed it. r²SCAN at 500 eV (PAW, Γ point, dipole correction) then relaxed it for up to 12 steps, towards 0.12 eV/Å. Atoms tagged 0 stayed where the potentials put them, and those tagged 2 moved as one body. The undoped stacks' and crystalline oxides' values were calculated beforehand in the DFT code, with the same PAW files. A threshold shift is the vacuum step of a blank, which is the same stack with a layer of HfO₂, less this stack's.", "check_against_measurements": "This method missed its check: for six elements, differences between mean shifts were 0.32 V off, where 0.25 was allowed and predicting no change gives 0.44. That supports a large change's direction, and not its size. The other quantities are unchecked. No measured shift was compared for Mo. No measured shift was compared for Th.", "limits": "There is no silicon channel, gate metal or fixed charge, and the layer was put at the interface by hand. The potentials have no explicit long-range electrostatics. PET-MAD's energies favour large dipoles more than r²SCAN's do, so it probably exaggerates differences between layers. The slab's free faces can set its gap. The melt's height is fixed by an assumed volume for each oxide, which the added thickness mostly repeats.", "note": "This is one small glass. Its step scatters from glass to glass by 0.6 to 1.2 V, depending on the layer, so only the mean of many is a prediction. A state's shares are as the DFT code divides it among the atoms, and another division would give other shares.", "zero_of_the_shifts": "The blank only adds HfO₂ to HfO₂, which should shift nothing, yet its vacuum step lies 0.26 ± 0.05 V from that of the stack with no layer, for an unknown cause. So the zero of these shifts is unsure by about that much, and those from the blank were mostly more negative than the measured ones.", "threshold_shift_of_all_cells_V": {"mean": -0.302, "standard_error": 0.068, "cells": 125, "mean_from_the_stack_with_no_layer": -0.033}, "r2SCAN": {"vacuum_step_hafnia_less_silica_eV": -1.455, "slab_gap_eV": 2.166, "highest_filled_state_shares": {"O": 0.91, "Si": 0.0, "Hf": 0.02, "Th": 0.07, "Mo": 0.0}, "lowest_empty_state_shares": {"O": 0.37, "Si": 0.0, "Hf": 0.02, "Th": 0.03, "Mo": 0.58}, "threshold_shift_V": -0.205, "largest_force_left_eV_per_angstrom": 0.081, "dopants": {"Mo": {"effective_coordination_number": 4.28, "oxygen_bond_angstrom": 1.8, "share_of_its_oxygens_on_Si": 0.11, "share_of_its_oxygens_on_Hf": 0.56}, "Th": {"effective_coordination_number": 5.3, "oxygen_bond_angstrom": 2.315, "share_of_its_oxygens_on_Si": 0.04, "share_of_its_oxygens_on_Hf": 0.7}}, "Si_O_Si_bridges": 46, "oxygens_on_one_Si": 5, "O_O_bonds": 0}, "structure_from_the_learned_potentials": {"cell_angstrom": [10.5, 10.5, 30.0], "elements": "O O O O O O Si O O O O Si O Si O O O O O O Si Si O O O Si O O Si Si O O Si O O O Si Si O O O Si O Si O Si O O O O O Si Si Si O O Si Si O Si O Si O Si O O O Si O O O Si O Hf Hf O O Hf O Hf Hf O O Hf O O Hf O O O O O Hf Hf Hf O O O O O O Hf O Hf O O O Hf O Hf O Hf Hf Hf O O Hf O O O O O O Hf O O O O O O O O Hf O O O Hf Hf O O Hf Hf O O O O O O O Th Th O O O O Mo O O Mo O O Th O O Th O Th Th O O", "tags": "01110010100100101010101110010100001011001011010001100111001001001101110112221122112222222111111122212222122211122111112121111222112112212122211111111111111111111111111111", "positions_angstrom": [[5.513, 0.102, 5.546], [9.593, 0.73, 9.89], [10.444, 6.691, 12.088], [6.299, 7.28, 10.376], [1.048, 9.253, 6.31], [4.401, 6.578, 8.434], [4.341, 3.612, 9.66], [0.268, 1.223, 5.505], [7.181, 5.472, 15.004], [9.171, 1.807, 7.491], [7.974, 6.078, 5.377], [4.998, 0.914, 11.064], [6.774, 4.021, 6.355], [9.333, 6.546, 8.118], [8.152, 0.311, 12.228], [2.059, 8.61, 8.623], [9.331, 8.861, 11.057], [5.366, 3.629, 8.437], [9.313, 6.575, 9.73], [2.837, 3.448, 8.996], [5.121, 7.694, 9.358], [8.251, 4.642, 6.155], [4.496, 4.865, 10.713], [7.969, 6.888, 12.158], [4.21, 3.904, 13.233], [6.03, 10.327, 8.56], [4.247, 4.987, 6.392], [6.145, 0.199, 10.122], [10.263, 1.562, 8.643], [2.43, 8.314, 10.202], [8.074, 7.434, 7.564], [4.642, 2.486, 6.138], [9.298, 1.867, 5.871], [9.106, 3.44, 5.433], [2.462, 1.079, 13.112], [2.879, 0.58, 6.045], [6.83, 10.388, 13.085], [1.323, 5.822, 11.786], [4.71, 0.629, 8.019], [7.489, 8.835, 5.45], [1.695, 9.364, 11.172], [4.408, 0.924, 6.429], [2.097, 6.824, 10.77], [1.972, 0.482, 11.65], [7.22, 0.104, 7.506], [5.058, 4.825, 12.241], [5.75, 8.758, 8.323], [9.016, 5.047, 7.544], [2.831, 7.26, 6.489], [1.609, 1.813, 10.744], [0.243, 0.269, 12.296], [1.318, 0.357, 6.425], [1.547, 7.996, 7.216], [1.508, 3.211, 9.968], [1.711, 5.399, 13.289], [1.204, 4.443, 10.957], [7.268, 7.373, 6.13], [4.265, 6.544, 6.812], [6.337, 8.868, 12.666], [5.257, 3.793, 6.824], [1.049, 0.831, 7.962], [6.43, 7.4, 11.994], [5.643, 7.14, 6.17], [7.098, 10.354, 5.894], [4.861, 2.45, 10.64], [4.036, 8.373, 10.314], [0.276, 7.023, 7.498], [9.475, 10.473, 11.329], [5.342, 6.385, 12.656], [0.202, 3.062, 9.049], [8.124, 0.929, 5.233], [9.224, 7.259, 11.185], [1.56, 7.044, 18.254], [0.496, 1.924, 24.336], [0.497, 7.179, 24.335], [5.75, 3.077, 24.758], [9.226, 1.642, 19.788], [3.596, 2.206, 14.151], [9.251, 8.328, 24.759], [9.248, 9.764, 23.231], [7.584, 0.497, 20.542], [5.952, 7.163, 20.428], [2.242, 8.326, 24.761], [7.496, 7.18, 24.34], [7.496, 0.674, 22.75], [3.996, 0.674, 22.748], [2.247, 4.513, 23.238], [5.747, 8.328, 24.767], [9.247, 5.886, 24.708], [5.237, 2.395, 17.48], [1.28, 1.147, 18.922], [2.401, 4.852, 21.074], [5.85, 8.654, 18.892], [3.999, 6.171, 20.662], [5.433, 3.381, 19.169], [0.391, 0.057, 15.321], [7.5, 3.401, 22.943], [3.997, 5.926, 22.753], [0.5, 5.917, 22.755], [5.477, 9.67, 16.974], [0.498, 3.391, 22.946], [3.996, 7.176, 24.339], [5.744, 0.636, 24.705], [2.246, 9.761, 23.23], [2.287, 10.255, 21.041], [0.497, 8.641, 22.936], [2.25, 5.884, 24.709], [5.748, 4.517, 23.234], [6.569, 7.228, 17.729], [0.317, 0.47, 20.578], [4.296, 0.769, 15.367], [5.746, 9.765, 23.236], [9.251, 4.515, 23.237], [9.16, 3.221, 18.174], [8.055, 1.592, 17.223], [6.057, 1.865, 20.308], [4.225, 0.777, 20.672], [5.811, 9.95, 21.124], [2.245, 3.073, 24.766], [9.312, 8.756, 16.318], [3.997, 3.399, 22.949], [7.032, 0.07, 14.66], [9.255, 4.653, 16.771], [6.276, 0.976, 16.358], [3.56, 0.292, 11.03], [9.246, 0.634, 24.703], [3.998, 8.648, 22.95], [0.496, 0.667, 22.752], [8.895, 6.588, 19.289], [9.192, 9.949, 21.211], [7.496, 5.927, 22.755], [9.028, 3.605, 13.99], [2.336, 8.929, 19.305], [9.247, 3.076, 24.763], [5.745, 5.886, 24.708], [7.353, 4.202, 18.99], [7.497, 1.93, 24.332], [7.467, 5.711, 20.456], [7.496, 8.648, 22.949], [2.246, 0.632, 24.702], [3.996, 1.926, 24.334], [3.618, 9.432, 15.954], [0.118, 2.42, 16.952], [5.586, 4.67, 20.979], [2.325, 2.926, 15.416], [10.406, 6.639, 15.177], [3.789, 7.228, 16.242], [6.377, 2.736, 14.945], [2.349, 7.442, 20.751], [0.488, 5.909, 20.35], [2.171, 2.832, 17.923], [2.24, 9.559, 17.287], [3.617, 2.464, 19.764], [2.45, 8.79, 14.47], [0.431, 4.012, 19.008], [7.318, 3.986, 14.124], [3.94, 4.996, 18.676], [9.156, 4.794, 21.176], [3.074, 6.325, 17.55], [7.468, 9.823, 18.968], [2.085, 5.004, 16.775], [0.535, 4.54, 15.025], [5.609, 0.898, 12.592], [6.616, 4.187, 12.433], [0.354, 8.773, 14.239], [4.121, 9.979, 19.21], [10.073, 0.105, 17.3], [8.502, 6.786, 16.924], [0.345, 9.344, 19.347], [3.953, 7.493, 18.862]]}, "structure_after_r2SCAN": {"cell_angstrom": [10.5, 10.5, 30.0], "elements": "O O O O O O Si O O O O Si O Si O O O O O O Si Si O O O Si O O Si Si O O Si O O O Si Si O O O Si O Si O Si O O O O O Si Si Si O O Si Si O Si O Si O Si O O O Si O O O Si O Hf Hf O O Hf O Hf Hf O O Hf O O Hf O O O O O Hf Hf Hf O O O O O O Hf O Hf O O O Hf O Hf O Hf Hf Hf O O Hf O O O O O O Hf O O O O O O O O Hf O O O Hf Hf O O Hf Hf O O O O O O O Th Th O O O O Mo O O Mo O O Th O O Th O Th Th O O", "tags": "01110010100100101010101110010100001011001011010001100111001001001101110112221122112222222111111122212222122211122111112121111222112112212122211111111111111111111111111111", "positions_angstrom": [[5.513, 0.102, 5.546], [9.626, 0.685, 9.846], [10.548, 6.643, 12.055], [6.366, 7.25, 10.339], [1.048, 9.253, 6.31], [4.401, 6.578, 8.434], [4.344, 3.623, 9.662], [0.268, 1.223, 5.505], [7.604, 5.561, 14.832], [9.171, 1.807, 7.491], [7.974, 6.078, 5.377], [5.001, 0.904, 10.997], [6.774, 4.021, 6.355], [9.333, 6.546, 8.118], [8.187, 0.366, 12.062], [2.059, 8.61, 8.623], [9.439, 8.841, 11.051], [5.366, 3.629, 8.437], [9.346, 6.564, 9.726], [2.837, 3.448, 8.996], [5.161, 7.67, 9.354], [8.251, 4.642, 6.155], [4.56, 4.87, 10.712], [8.058, 6.893, 12.14], [4.477, 3.862, 13.22], [6.03, 10.327, 8.56], [4.247, 4.987, 6.392], [6.184, 0.214, 10.105], [10.263, 1.562, 8.643], [2.481, 8.285, 10.173], [8.074, 7.434, 7.564], [4.642, 2.486, 6.138], [9.298, 1.867, 5.871], [9.106, 3.44, 5.433], [2.616, 1.039, 13.005], [2.879, 0.58, 6.045], [6.917, 10.408, 12.953], [1.433, 5.81, 11.685], [4.71, 0.629, 8.019], [7.489, 8.835, 5.45], [1.794, 9.268, 11.262], [4.408, 0.924, 6.429], [2.097, 6.76, 10.565], [2.036, 0.452, 11.585], [7.22, 0.104, 7.506], [5.233, 4.825, 12.202], [5.75, 8.758, 8.323], [9.016, 5.047, 7.544], [2.831, 7.26, 6.489], [1.631, 1.768, 10.685], [0.324, 0.275, 12.235], [1.318, 0.357, 6.425], [1.547, 7.996, 7.216], [1.516, 3.182, 9.952], [2.043, 5.52, 13.131], [1.227, 4.376, 10.985], [7.268, 7.373, 6.13], [4.265, 6.544, 6.812], [6.419, 8.885, 12.581], [5.257, 3.793, 6.824], [1.049, 0.831, 7.962], [6.519, 7.398, 11.954], [5.643, 7.14, 6.17], [7.098, 10.354, 5.894], [4.847, 2.453, 10.645], [4.081, 8.317, 10.337], [0.276, 7.023, 7.498], [9.549, 10.458, 11.29], [5.452, 6.388, 12.646], [0.195, 3.061, 9.054], [8.124, 0.929, 5.233], [9.32, 7.245, 11.183], [2.137, 7.046, 18.027], [1.072, 2.014, 24.094], [1.073, 7.269, 24.092], [6.325, 3.168, 24.515], [9.801, 1.689, 19.526], [3.879, 2.101, 13.98], [9.826, 8.419, 24.516], [9.823, 9.854, 22.988], [8.157, 0.549, 20.298], [6.5, 7.23, 20.222], [2.817, 8.417, 24.518], [8.072, 7.271, 24.097], [8.072, 0.765, 22.507], [4.572, 0.765, 22.505], [2.822, 4.604, 22.995], [6.323, 8.419, 24.524], [9.823, 5.977, 24.465], [5.693, 2.524, 17.246], [1.88, 1.155, 18.685], [2.962, 4.929, 20.824], [6.404, 8.73, 18.675], [4.557, 6.263, 20.426], [5.985, 3.46, 18.963], [0.982, 0.057, 15.181], [8.076, 3.491, 22.7], [4.572, 6.016, 22.51], [1.076, 6.008, 22.512], [6.004, 9.746, 16.814], [1.074, 3.482, 22.703], [4.572, 7.267, 24.096], [6.32, 0.727, 24.462], [2.821, 9.852, 22.987], [2.856, 10.321, 20.816], [1.072, 8.732, 22.694], [2.825, 5.975, 24.466], [6.324, 4.608, 22.991], [7.102, 7.284, 17.54], [0.899, 0.52, 20.34], [4.692, 0.84, 15.267], [6.322, 9.856, 22.993], [9.826, 4.606, 22.994], [9.661, 3.261, 17.966], [8.528, 1.635, 17.032], [6.634, 1.918, 20.032], [4.79, 0.848, 20.436], [6.388, 10.024, 20.878], [2.82, 3.164, 24.523], [9.759, 8.818, 16.007], [4.573, 3.49, 22.706], [7.251, 0.088, 14.491], [9.713, 4.639, 16.493], [6.727, 1.08, 16.203], [3.578, 0.258, 10.851], [9.821, 0.724, 24.46], [4.573, 8.739, 22.707], [1.072, 0.758, 22.509], [9.461, 6.646, 19.039], [9.765, 10.021, 20.973], [8.071, 6.018, 22.512], [9.465, 3.813, 13.606], [2.898, 8.993, 19.064], [9.823, 3.167, 24.52], [6.321, 5.977, 24.465], [7.897, 4.28, 18.748], [8.073, 2.021, 24.09], [8.028, 5.791, 20.21], [8.072, 8.739, 22.706], [2.821, 0.722, 24.459], [4.571, 2.017, 24.091], [4.174, 9.415, 15.741], [0.591, 2.416, 16.792], [6.159, 4.739, 20.742], [2.694, 2.909, 15.275], [10.924, 6.642, 15.126], [4.424, 7.25, 16.017], [6.999, 2.795, 14.759], [2.906, 7.515, 20.522], [1.049, 5.975, 20.098], [2.698, 2.898, 17.72], [2.8, 9.496, 17.055], [4.178, 2.536, 19.547], [3.032, 8.789, 14.258], [0.956, 4.105, 18.739], [7.75, 4.117, 13.879], [4.505, 5.061, 18.449], [9.713, 4.871, 20.93], [3.659, 6.362, 17.309], [8.06, 9.865, 18.734], [2.693, 5.074, 16.494], [0.949, 4.517, 14.863], [5.612, 0.873, 12.538], [6.822, 4.259, 12.278], [0.907, 8.752, 14.103], [4.666, 10.054, 18.987], [10.527, 0.126, 17.081], [9.006, 6.819, 16.679], [0.9, 9.393, 19.121], [4.517, 7.558, 18.63]]}, "run_times": ["melt and quench of 2 cells with the learned potential PET-MAD, 64 runs (170 atoms): 2,316 to 6,025 s each on 4 vCPUs (AMD EPYC, Intel Xeon).", "r²SCAN relaxation, 127 runs (170 atoms): 137 to 1,621 s each on 16 vCPUs (AMD EPYC, Intel Xeon).", "HSE06 single point, 4 runs (170 atoms): 528 to 2,302 s each on 16 vCPUs (AMD EPYC, Intel Xeon)."]}